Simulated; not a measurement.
{"series": "Permittivity and gap: rock-salt MgO, as a (hkl) film at +1% biaxial strain", "what_changes": "the film's plane", "about": "These values are gathered from the members' own records, and the series may have further members that aren't given here. A pair of members is compared in the methods that have both. The methods disagree on it if two put it in opposite orders, each by more than any stated margin, and it's otherwise too close to tell if one is within that margin. Signs are counted likewise. A percentage is null where the mean size is within the margin. Agreement between methods doesn't show that they're right.", "quantities": [{"quantity": "1000 over the static permittivity normal to the film", "methods_and_checks": ["DFT in VASP at 0 K, in small ordered cells, from structures that the learned potential PET-MAD proposed. Each functional has its own relaxations. Of the checks against measurements that bear on such cells, r²SCAN+rVV10 passed 2 and missed 1, as the members' records say. Measured films of about Mg₁₃Be₃O₁₆ have a permittivity of 18 (Lee and others), nearly twice MgO's, which this method misses: r²SCAN+rVV10 gives about 9.6, against MgO's 9.5."], "members": [{"member": "(001)", "r²SCAN+rVV10": 115.2, "PBEsol": 108.3, "LDA": 115.6}, {"member": "(111)", "r²SCAN+rVV10": 101.2, "PBEsol": 94.3, "LDA": 101.4}], "agreement": {"margin": 0.8, "all methods": {"on_each_member's_sign": {"agree": 2, "disagree": 0}, "on_each_pair's_order": {"agree": 1, "disagree": 0}}, "PBEsol against r²SCAN+rVV10": {"on_each_member's_sign": {"agree": 2, "disagree": 0}, "on_each_pair's_order": {"agree": 1, "disagree": 0}, "mean_difference": -6.9, "mean_absolute_difference_as_percent_of_the_mean_size": 6.4, "mean_absolute_difference_in_changes_between_members_as_percent_of_their_mean_size": 0.0}, "LDA against r²SCAN+rVV10": {"on_each_member's_sign": {"agree": 2, "disagree": 0}, "on_each_pair's_order": {"agree": 1, "disagree": 0}, "mean_difference": 0.3, "mean_absolute_difference_as_percent_of_the_mean_size": 0.3, "mean_absolute_difference_in_changes_between_members_as_percent_of_their_mean_size": 1.4}}}, {"quantity": "1000 over the mean static permittivity", "methods_and_checks": ["DFT in VASP at 0 K, in small ordered cells, from structures that the learned potential PET-MAD proposed. Each functional has its own relaxations. Of the checks against measurements that bear on such cells, r²SCAN+rVV10 passed 2 and missed 1, as the members' records say. Measured films of about Mg₁₃Be₃O₁₆ have a permittivity of 18 (Lee and others), nearly twice MgO's, which this method misses: r²SCAN+rVV10 gives about 9.6, against MgO's 9.5."], "members": [{"member": "(001)", "r²SCAN+rVV10": 100.7, "PBEsol": 93.8, "LDA": 100.9}, {"member": "(111)", "r²SCAN+rVV10": 100.9, "PBEsol": 94.0, "LDA": 101.2}], "agreement": {"margin": 0.8, "all methods": {"on_each_member's_sign": {"agree": 2, "disagree": 0}, "on_each_pair's_order": {"agree": 0, "disagree": 0, "too_close_to_tell": 1}}, "PBEsol against r²SCAN+rVV10": {"on_each_member's_sign": {"agree": 2, "disagree": 0}, "on_each_pair's_order": {"agree": 0, "disagree": 0, "too_close_to_tell": 1}, "mean_difference": -6.9, "mean_absolute_difference_as_percent_of_the_mean_size": 6.8, "mean_absolute_difference_in_changes_between_members_as_percent_of_their_mean_size": null}, "LDA against r²SCAN+rVV10": {"on_each_member's_sign": {"agree": 2, "disagree": 0}, "on_each_pair's_order": {"agree": 0, "disagree": 0, "too_close_to_tell": 1}, "mean_difference": 0.25, "mean_absolute_difference_as_percent_of_the_mean_size": 0.2, "mean_absolute_difference_in_changes_between_members_as_percent_of_their_mean_size": null}}}, {"quantity": "the permittivity between fields of ±1 MV/cm normal to the film", "methods_and_checks": ["DFT in VASP at 0 K, in small ordered cells, from structures that the learned potential PET-MAD proposed. Each functional has its own relaxations. For such cells it has no check against measurements."], "members": [{"member": "(001)", "r²SCAN+rVV10": 8.69, "PBEsol": 9.23, "LDA": 8.63}, {"member": "(111)", "r²SCAN+rVV10": 9.9, "PBEsol": 10.6, "LDA": 9.82}], "agreement": {"margin": 0.3, "all methods": {"on_each_member's_sign": {"agree": 2, "disagree": 0}, "on_each_pair's_order": {"agree": 1, "disagree": 0}}, "PBEsol against r²SCAN+rVV10": {"on_each_member's_sign": {"agree": 2, "disagree": 0}, "on_each_pair's_order": {"agree": 1, "disagree": 0}, "mean_difference": 0.62, "mean_absolute_difference_as_percent_of_the_mean_size": 6.7, "mean_absolute_difference_in_changes_between_members_as_percent_of_their_mean_size": 13.2}, "LDA against r²SCAN+rVV10": {"on_each_member's_sign": {"agree": 2, "disagree": 0}, "on_each_pair's_order": {"agree": 1, "disagree": 0}, "mean_difference": -0.07, "mean_absolute_difference_as_percent_of_the_mean_size": 0.8, "mean_absolute_difference_in_changes_between_members_as_percent_of_their_mean_size": 1.7}}}, {"quantity": "the gap, in eV", "methods_and_checks": ["DFT in VASP at 0 K, in small ordered cells, from structures that the learned potential PET-MAD proposed. Each functional has its own relaxations, but for the hybrids and any G₀W₀, which are on the r²SCAN+rVV10 structures. Of the checks against measurements that bear on such cells, HSE06 passed 1 and missed none, as the members' records say."], "members": [{"member": "(001)", "r²SCAN+rVV10": 5.59, "PBEsol": 4.5, "LDA": 4.89, "HSE06": 6.49, "dielectric-dependent hybrid": 7.91}, {"member": "(111)", "r²SCAN+rVV10": 5.51, "PBEsol": 4.42, "LDA": 4.81, "HSE06": 6.42, "dielectric-dependent hybrid": 7.84, "G₀W₀": 7.53}], "agreement": {"margin": 0.02, "all methods": {"on_each_member's_sign": {"agree": 2, "disagree": 0}, "on_each_pair's_order": {"agree": 1, "disagree": 0}}, "PBEsol against r²SCAN+rVV10": {"on_each_member's_sign": {"agree": 2, "disagree": 0}, "on_each_pair's_order": {"agree": 1, "disagree": 0}, "mean_difference": -1.09, "mean_absolute_difference_as_percent_of_the_mean_size": 19.6, "mean_absolute_difference_in_changes_between_members_as_percent_of_their_mean_size": 0.0}, "LDA against r²SCAN+rVV10": {"on_each_member's_sign": {"agree": 2, "disagree": 0}, "on_each_pair's_order": {"agree": 1, "disagree": 0}, "mean_difference": -0.7, "mean_absolute_difference_as_percent_of_the_mean_size": 12.6, "mean_absolute_difference_in_changes_between_members_as_percent_of_their_mean_size": 0.0}, "HSE06 against r²SCAN+rVV10": {"on_each_member's_sign": {"agree": 2, "disagree": 0}, "on_each_pair's_order": {"agree": 1, "disagree": 0}, "mean_difference": 0.905, "mean_absolute_difference_as_percent_of_the_mean_size": 16.3, "mean_absolute_difference_in_changes_between_members_as_percent_of_their_mean_size": 12.5}, "dielectric-dependent hybrid against r²SCAN+rVV10": {"on_each_member's_sign": {"agree": 2, "disagree": 0}, "on_each_pair's_order": {"agree": 1, "disagree": 0}, "mean_difference": 2.33, "mean_absolute_difference_as_percent_of_the_mean_size": 41.9, "mean_absolute_difference_in_changes_between_members_as_percent_of_their_mean_size": 12.5}}}]}